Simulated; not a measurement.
{"series": "Responses to fields and strains: Hf0.5Zr0.5O2 with 2 X on cation sites and 4 Ta on cation sites, in a cell of 32 formula units, stress-free", "what_changes": "the element X", "about": "These values are gathered from the members' own records, and the series may have further members that aren't given here. A pair of members is compared in the methods that have both. The methods disagree on it if two put it in opposite orders, each by more than any stated margin, and it's otherwise too close to tell if one is within that margin. Signs are counted likewise. A percentage is null where the mean size is within the margin. Agreement between methods doesn't show that they're right.", "quantities": [{"quantity": "the polar phase's mean static permittivity", "methods_and_checks": ["DFT, for one domain at 0 K, from structures that the learned potential PET-MAD proposed. Each functional has its own relaxations. Against measurements, the static permittivity of stress-free cells in r²SCAN+rVV10 had errors of −31 to +145% (8 values) in HfO2 and its alloys and −11 to +27% (6 values) in ZrO2 and its alloys."], "members": [{"member": "Mg", "r²SCAN+rVV10": 23.7, "r²SCAN": 24.7, "PBEsol": 25.0, "LDA": 23.5, "HSE06": 23.8}, {"member": "Ca", "r²SCAN+rVV10": 24.2, "r²SCAN": 25.3, "PBEsol": 25.5, "LDA": 23.9, "HSE06": 24.6}, {"member": "Sr", "r²SCAN+rVV10": 26.1, "r²SCAN": 27.5, "PBEsol": 27.6, "LDA": 25.6, "HSE06": 26.8}, {"member": "Ba", "r²SCAN+rVV10": 25.4, "r²SCAN": 26.8, "PBEsol": 26.9, "LDA": 24.8, "HSE06": 26.6}], "agreement": {"margin": 0.3, "all methods": {"on_each_member's_sign": {"agree": 4, "disagree": 0}, "on_each_pair's_order": {"agree": 5, "disagree": 0, "too_close_to_tell": 1}}, "r²SCAN against r²SCAN+rVV10": {"on_each_member's_sign": {"agree": 4, "disagree": 0}, "on_each_pair's_order": {"agree": 6, "disagree": 0}, "mean_difference": 1.23, "mean_absolute_difference_as_percent_of_the_mean_size": 4.9, "mean_absolute_difference_in_changes_between_members_as_percent_of_their_mean_size": 17.9}, "PBEsol against r²SCAN+rVV10": {"on_each_member's_sign": {"agree": 4, "disagree": 0}, "on_each_pair's_order": {"agree": 6, "disagree": 0}, "mean_difference": 1.4, "mean_absolute_difference_as_percent_of_the_mean_size": 5.6, "mean_absolute_difference_in_changes_between_members_as_percent_of_their_mean_size": 9.5}, "LDA against r²SCAN+rVV10": {"on_each_member's_sign": {"agree": 4, "disagree": 0}, "on_each_pair's_order": {"agree": 6, "disagree": 0}, "mean_difference": -0.4, "mean_absolute_difference_as_percent_of_the_mean_size": 1.6, "mean_absolute_difference_in_changes_between_members_as_percent_of_their_mean_size": 16.7}, "HSE06 against r²SCAN+rVV10": {"on_each_member's_sign": {"agree": 4, "disagree": 0}, "on_each_pair's_order": {"agree": 5, "disagree": 0, "too_close_to_tell": 1}, "mean_difference": 0.6, "mean_absolute_difference_as_percent_of_the_mean_size": 2.4, "mean_absolute_difference_in_changes_between_members_as_percent_of_their_mean_size": 42.9}}}, {"quantity": "the polar phase's e33, in C/m²", "methods_and_checks": ["DFT, for one domain at 0 K, from structures that the learned potential PET-MAD proposed. Each functional has its own relaxations. Signs are for an axis along the polarisation, as counted from the fluorite structure. This quantity wasn't checked against measurements in HfO2 or ZrO2."], "members": [{"member": "Mg", "r²SCAN+rVV10": -1.56, "r²SCAN": -1.5, "PBEsol": -1.46, "LDA": -1.6, "HSE06": -1.51}, {"member": "Ca", "r²SCAN+rVV10": -1.67, "r²SCAN": -1.57, "PBEsol": -1.56, "LDA": -1.76, "HSE06": -1.61}, {"member": "Sr", "r²SCAN+rVV10": -1.23, "r²SCAN": -1.22, "PBEsol": -1.12, "LDA": -1.22, "HSE06": -1.34}, {"member": "Ba", "r²SCAN+rVV10": -1.49, "r²SCAN": -1.63, "PBEsol": -1.51, "LDA": -1.51, "HSE06": -2.05}], "agreement": {"margin": 0.015, "all methods": {"on_each_member's_sign": {"agree": 4, "disagree": 0}, "on_each_pair's_order": {"agree": 4, "disagree": 2}}, "r²SCAN against r²SCAN+rVV10": {"on_each_member's_sign": {"agree": 4, "disagree": 0}, "on_each_pair's_order": {"agree": 4, "disagree": 2}, "mean_difference": 0.0075, "mean_absolute_difference_as_percent_of_the_mean_size": 5.2, "mean_absolute_difference_in_changes_between_members_as_percent_of_their_mean_size": 55.4}, "PBEsol against r²SCAN+rVV10": {"on_each_member's_sign": {"agree": 4, "disagree": 0}, "on_each_pair's_order": {"agree": 5, "disagree": 1}, "mean_difference": 0.075, "mean_absolute_difference_as_percent_of_the_mean_size": 5.7, "mean_absolute_difference_in_changes_between_members_as_percent_of_their_mean_size": 28.8}, "LDA against r²SCAN+rVV10": {"on_each_member's_sign": {"agree": 4, "disagree": 0}, "on_each_pair's_order": {"agree": 6, "disagree": 0}, "mean_difference": -0.035, "mean_absolute_difference_as_percent_of_the_mean_size": 2.7, "mean_absolute_difference_in_changes_between_members_as_percent_of_their_mean_size": 23.0}, "HSE06 against r²SCAN+rVV10": {"on_each_member's_sign": {"agree": 4, "disagree": 0}, "on_each_pair's_order": {"agree": 4, "disagree": 2}, "mean_difference": -0.14, "mean_absolute_difference_as_percent_of_the_mean_size": 13.1, "mean_absolute_difference_in_changes_between_members_as_percent_of_their_mean_size": 145.3}}}, {"quantity": "the polar phase's d33 with its plane clamped, in pm/V", "methods_and_checks": ["DFT, for one domain at 0 K, from structures that the learned potential PET-MAD proposed. Each functional has its own relaxations. Signs are for an axis along the polarisation, as counted from the fluorite structure. This quantity wasn't checked against measurements in HfO2 or ZrO2."], "members": [{"member": "Mg", "r²SCAN+rVV10": -4.1, "r²SCAN": -3.94, "PBEsol": -4.01, "LDA": -4.25, "HSE06": -3.88}, {"member": "Ca", "r²SCAN+rVV10": -4.61, "r²SCAN": -4.33, "PBEsol": -4.44, "LDA": -4.89, "HSE06": -4.32}, {"member": "Sr", "r²SCAN+rVV10": -3.17, "r²SCAN": -3.19, "PBEsol": -3.02, "LDA": -3.13, "HSE06": -3.47}, {"member": "Ba", "r²SCAN+rVV10": -4.5, "r²SCAN": -5.13, "PBEsol": -4.78, "LDA": -4.47, "HSE06": -6.8}], "agreement": {"margin": 0.05, "all methods": {"on_each_member's_sign": {"agree": 4, "disagree": 0}, "on_each_pair's_order": {"agree": 5, "disagree": 1}}, "r²SCAN against r²SCAN+rVV10": {"on_each_member's_sign": {"agree": 4, "disagree": 0}, "on_each_pair's_order": {"agree": 5, "disagree": 1}, "mean_difference": -0.0525, "mean_absolute_difference_as_percent_of_the_mean_size": 6.7, "mean_absolute_difference_in_changes_between_members_as_percent_of_their_mean_size": 61.7}, "PBEsol against r²SCAN+rVV10": {"on_each_member's_sign": {"agree": 4, "disagree": 0}, "on_each_pair's_order": {"agree": 5, "disagree": 1}, "mean_difference": 0.0325, "mean_absolute_difference_as_percent_of_the_mean_size": 4.2, "mean_absolute_difference_in_changes_between_members_as_percent_of_their_mean_size": 29.9}, "LDA against r²SCAN+rVV10": {"on_each_member's_sign": {"agree": 4, "disagree": 0}, "on_each_pair's_order": {"agree": 6, "disagree": 0}, "mean_difference": -0.09, "mean_absolute_difference_as_percent_of_the_mean_size": 3.1, "mean_absolute_difference_in_changes_between_members_as_percent_of_their_mean_size": 24.2}, "HSE06 against r²SCAN+rVV10": {"on_each_member's_sign": {"agree": 4, "disagree": 0}, "on_each_pair's_order": {"agree": 5, "disagree": 1}, "mean_difference": -0.523, "mean_absolute_difference_as_percent_of_the_mean_size": 19.0, "mean_absolute_difference_in_changes_between_members_as_percent_of_their_mean_size": 175.6}}}, {"quantity": "the tetragonal phase's mean static permittivity", "methods_and_checks": ["DFT, for one domain at 0 K, from structures that the learned potential PET-MAD proposed. Each functional has its own relaxations. Against measurements, the static permittivity of stress-free cells in r²SCAN+rVV10 had errors of −31 to +145% (8 values) in HfO2 and its alloys and −11 to +27% (6 values) in ZrO2 and its alloys."], "members": [{"member": "Mg", "note": "In every method the tetragonal cell has distorted with the cell's own period, and only 65 to 73% of the Hf and Zr that could have eight bonds keep them. That can halve its permittivity.", "r²SCAN+rVV10": 44.4, "r²SCAN": 60.8, "PBEsol": 45.8, "LDA": 40.1, "HSE06": 58.3}, {"member": "Ca", "note": "In every method the tetragonal cell has distorted with the cell's own period, and only 27 to 35% of the Hf and Zr that could have eight bonds keep them. That can halve its permittivity. The tetragonal phase's ions don't respond linearly to fields of ±1 MV/cm in r²SCAN+rVV10, so its linear values may hold only for much smaller ones.", "r²SCAN+rVV10": 38.2, "r²SCAN": 35.1, "PBEsol": 35.3, "HSE06": 33.7}, {"member": "Sr", "note": "In every method the tetragonal cell has distorted with the cell's own period, and only 38 to 42% of the Hf and Zr that could have eight bonds keep them. That can halve its permittivity.", "r²SCAN+rVV10": 29.5, "r²SCAN": 31.1, "PBEsol": 32.1, "LDA": 30.0, "HSE06": 31.1}, {"member": "Ba", "note": "No value in r²SCAN+rVV10. It distorted past our own limits for counting it as that phase."}], "agreement": {"margin": 0.4, "all methods": {"on_each_member's_sign": {"agree": 3, "disagree": 0}, "on_each_pair's_order": {"agree": 3, "disagree": 0}}, "r²SCAN against r²SCAN+rVV10": {"on_each_member's_sign": {"agree": 3, "disagree": 0}, "on_each_pair's_order": {"agree": 3, "disagree": 0}, "mean_difference": 4.97, "mean_absolute_difference_as_percent_of_the_mean_size": 18.8, "mean_absolute_difference_in_changes_between_members_as_percent_of_their_mean_size": 130.9}, "PBEsol against r²SCAN+rVV10": {"on_each_member's_sign": {"agree": 3, "disagree": 0}, "on_each_pair's_order": {"agree": 3, "disagree": 0}, "mean_difference": 0.367, "mean_absolute_difference_as_percent_of_the_mean_size": 6.2, "mean_absolute_difference_in_changes_between_members_as_percent_of_their_mean_size": 36.9}, "HSE06 against r²SCAN+rVV10": {"on_each_member's_sign": {"agree": 3, "disagree": 0}, "on_each_pair's_order": {"agree": 3, "disagree": 0}, "mean_difference": 3.67, "mean_absolute_difference_as_percent_of_the_mean_size": 17.8, "mean_absolute_difference_in_changes_between_members_as_percent_of_their_mean_size": 123.5}, "LDA against r²SCAN+rVV10": {"on_each_member's_sign": {"agree": 2, "disagree": 0}, "on_each_pair's_order": {"agree": 1, "disagree": 0}, "mean_difference": -1.9, "mean_absolute_difference_as_percent_of_the_mean_size": 6.5, "mean_absolute_difference_in_changes_between_members_as_percent_of_their_mean_size": 32.2}}}, {"quantity": "the monoclinic phase's mean static permittivity", "methods_and_checks": ["DFT, for one domain at 0 K, from structures that the learned potential PET-MAD proposed. Each functional has its own relaxations. Against measurements, the static permittivity of stress-free cells in r²SCAN+rVV10 had errors of −31 to +145% (8 values) in HfO2 and its alloys and −11 to +27% (6 values) in ZrO2 and its alloys."], "members": [{"member": "Mg", "r²SCAN+rVV10": 19.1, "r²SCAN": 19.5, "PBEsol": 20.0, "LDA": 19.0, "HSE06": 18.8}, {"member": "Ca", "r²SCAN+rVV10": 19.2, "r²SCAN": 19.6, "PBEsol": 20.1, "LDA": 19.0, "HSE06": 18.9}, {"member": "Sr", "r²SCAN+rVV10": 19.8, "r²SCAN": 20.5, "PBEsol": 20.8, "LDA": 19.5, "HSE06": 20.0}, {"member": "Ba", "note": "In r²SCAN+rVV10, r²SCAN and HSE06 the monoclinic cell lies 26 to 28% of the way from the pure phase to the tetragonal phase, so its permittivity can be far from an undistorted one's.", "r²SCAN+rVV10": 21.3, "r²SCAN": 21.8, "PBEsol": 21.9, "LDA": 21.1, "HSE06": 21.1}], "agreement": {"margin": 0.2, "all methods": {"on_each_member's_sign": {"agree": 4, "disagree": 0}, "on_each_pair's_order": {"agree": 5, "disagree": 0, "too_close_to_tell": 1}}, "r²SCAN against r²SCAN+rVV10": {"on_each_member's_sign": {"agree": 4, "disagree": 0}, "on_each_pair's_order": {"agree": 5, "disagree": 0, "too_close_to_tell": 1}, "mean_difference": 0.5, "mean_absolute_difference_as_percent_of_the_mean_size": 2.5, "mean_absolute_difference_in_changes_between_members_as_percent_of_their_mean_size": 13.9}, "PBEsol against r²SCAN+rVV10": {"on_each_member's_sign": {"agree": 4, "disagree": 0}, "on_each_pair's_order": {"agree": 5, "disagree": 0, "too_close_to_tell": 1}, "mean_difference": 0.85, "mean_absolute_difference_as_percent_of_the_mean_size": 4.3, "mean_absolute_difference_in_changes_between_members_as_percent_of_their_mean_size": 16.7}, "LDA against r²SCAN+rVV10": {"on_each_member's_sign": {"agree": 4, "disagree": 0}, "on_each_pair's_order": {"agree": 5, "disagree": 0, "too_close_to_tell": 1}, "mean_difference": -0.2, "mean_absolute_difference_as_percent_of_the_mean_size": 1.0, "mean_absolute_difference_in_changes_between_members_as_percent_of_their_mean_size": 8.3}, "HSE06 against r²SCAN+rVV10": {"on_each_member's_sign": {"agree": 4, "disagree": 0}, "on_each_pair's_order": {"agree": 5, "disagree": 0, "too_close_to_tell": 1}, "mean_difference": -0.15, "mean_absolute_difference_as_percent_of_the_mean_size": 1.3, "mean_absolute_difference_in_changes_between_members_as_percent_of_their_mean_size": 22.2}}}]}